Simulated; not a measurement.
{"formula": "LiCrGe2O6", "space_group": "P2_1/c", "property": "the thermal expansion, the Grüneisen parameter, and the volume and bulk modulus when warm", "method": {"name": "quasi-harmonic phonons, starting from the crystal as relaxed in r²SCAN+U (U = 1 eV on Cr)", "program": "The DFT code; the learned potential PET-OMat", "settings": {"functional": "r2SCAN+U", "axes": false}, "run_in": "r²SCAN+U", "by_quantity": ["bulk modulus: r²SCAN+U, Reuss's bound at 300 K", "Grüneisen parameter: r²SCAN+U, quasi-harmonic to first order, at 300 K", "heat capacity: r²SCAN+U, quasi-harmonic to first order, at constant pressure, with the electrons' part, if any, at 300 K", "linear thermal expansion: r²SCAN+U, quasi-harmonic to first order, at 300 K; a mean over directions", "mean linear thermal expansion: r²SCAN+U, quasi-harmonic to first order; a mean over directions"], "in_general": "Phonons at a few wavevectors are calculated with the crystal pulled and pushed, after relaxing it in the chosen functional. Grüneisen's relation gives the expansion, at the volume of 0 K. Further anharmonicity and magnetic disorder are left out. For 50 simple crystals at 300 K, PBEsol and r²SCAN were typically 5–10% off measurement, and one time in ten a quarter off (Adachi, 2009; Corruccini and Gniewek, 1961; others). The DFT code gives the forces and stresses. Our own scripts take the compliance and the phonons by finite differences, and sum over the modes. Learned potentials, on structures that they relaxed, usually guide the choice of wavevectors and swelling.", "caveats": ["Learned potentials only chose its wavevectors and screened its stability.", "This first-order formula was chosen here over the full quasi-harmonic one because it matched measured expansions better, and this crystal may have been among those compared."]}, "values": {"mean_linear_thermal_expansion_at_300_K_by_r²SCAN+U_in_10⁻⁶/K": 7.6, "mean_linear_thermal_expansion_from_300_to_1000_K_by_r²SCAN+U_in_10⁻⁶/K": 9.4, "mean_Grüneisen_parameter_at_300_K_by_r²SCAN+U": 0.89, "thermal_pressure_coefficient_at_300_K_by_r²SCAN+U_in_MPa/K": 2.41, "Reuss_bulk_modulus_at_300_K_by_r²SCAN+U_in_GPa": "104.1 (and 109.7 at 0 K without vibrations)", "heat_capacity_at_constant_pressure_at_300_K_by_r²SCAN+U_in_J/(K·mol_of_atoms)": 18.0, "volume_at_300_K_with_vibrations_by_r²SCAN+U_in_Å³_per_atom": "10.98 (and 10.85 without them)", "mean_linear_thermal_expansion_at_300_K_in_the_full_quasi-harmonic_approximation_by_r²SCAN+U_in_10⁻⁶/K": 7.8, "share_of_the_positive_part_of_the_expansion_at_300_K_that_modes_with_a_negative_Grüneisen_parameter_cancel_by_r²SCAN+U_in_%": 0}, "structure": {"cell": {"a": 9.528, "b": 8.738, "c": 5.349, "beta": 103}, "sites": [["Li", "4e", 0.2439, 0.0097, 0.461], ["Cr", "4e", 0.2486, 0.6593, 0.4599], ["Ge", "4e", 0.0548, 0.1588, 0.8259], ["Ge", "4e", 0.4527, 0.1558, 0.2284], ["O", "4e", 0.1126, 0.1863, 0.1603], ["O", "4e", 0.133, 0.5048, 0.2428], ["O", "4e", 0.1359, 0.6679, 0.7403], ["O", "4e", 0.3575, 0.6667, 0.1823], ["O", "4e", 0.3817, 0.2079, 0.4939], ["O", "4e", 0.3855, 0.5257, 0.6713]], "relaxed_in": "r²SCAN+U (U = 1 eV on Cr)", "starting_structure": "a measured one from the Crystallography Open Database"}, "notes_on_the_results": {"notes": ["Thermal expansion, quasi-harmonic to first order, in the DFT code with r²SCAN+U. The phonons are frozen waves at one special wavevector, in a supercell of 80 atoms, with the crystal pulled and pushed by up to 0.8%. The wavevectors were chosen by the learned potential PET-OMat, which gives 8.1 × 10⁻⁶/K for the mean coefficient, on a structure that the potential relaxed and DFT didn't. In our tests on smaller cells such a set typically missed a denser one's mean coefficient by 1%, and one time in ten by 4%.", "At 300 K the mean linear coefficient is 7.6 × 10⁻⁶/K. The mean coefficient is 2.3 at 100 K, 5.7 at 200 K, 8.6 at 400 K, 9.2 at 500 K, 9.7 at 700 K, 10.1 at 1000 K and 10.2 at 1300 K, and averages 9.4 from 300 to 1000 K. The modes and the stiffness are kept as at 0 K, so a real crystal's coefficient usually rises further when hot.", "At 300 K the coefficient is the mean Grüneisen parameter, 0.89, times the heat capacity, 2.71 J/(K cm³), over three times the bulk modulus, 105.7 GPa by Reuss's bound, all at the volume that zero-point motion gives at 0 K. The first two multiply to the thermal pressure coefficient, by which the pressure rises at fixed volume: 2.41 MPa/K. The full quasi-harmonic approximation, which lets the crystal soften as it swells and here, as a simplification, takes each frequency as a straight line in the strain, gives 7.8 × 10⁻⁶/K, and in insulators tends to overshoot.", "The lowest third of the modes, at 187 cm⁻¹ on average and with 43% of their kinetic energy on O, have a Grüneisen parameter of 0.64, and add 2.4 × 10⁻⁶/K to the mean coefficient. For the middle third (355 cm⁻¹, 54% on O) those are 1.22 and 3.8, and for the highest (702 cm⁻¹, 83% on O) 0.82 and 1.4. In our test, a finer set of wavevectors typically moved such a parameter by under 0.1, but by up to 0.4, and a frequency by up to 6%. No mode at these wavevectors has a negative Grüneisen parameter.", "Zero-point motion changes the static crystal's volume by +0.90%, and warming to 300 K by a further +0.35%, which makes 10.98 Å³ per atom. That takes the bulk modulus from the static crystal's 109.7 GPa to 104.1. The heat capacity at 300 K is 17.9 J/(K·mol of atoms) at constant volume, and 18.0 at constant pressure.", "The calculated modes' frequencies follow, in cm⁻¹ at the volume of 0 K, with each one's Grüneisen parameter under an even pressure in brackets. At q = (1/2, 1/2, 1/2): 2 × 91 (1.08), 2 × 94 (0.43), 2 × 110 (0.48), 2 × 132 (0.35), 2 × 138 (0.90), 2 × 145 (0.65), 2 × 163 (0.37), 2 × 163 (0.91), 2 × 181 (0.41), 2 × 199 (0.43), 2 × 202 (0.64), 2 × 214 (0.81), 2 × 219 (0.31), 2 × 222 (0.70), 2 × 227 (0.50), 2 × 232 (0.56), 2 × 234 (0.69), 2 × 249 (0.99), 2 × 255 (0.81), 2 × 261 (0.87), 2 × 262 (0.91), 2 × 268 (0.91), 2 × 273 (0.92), 2 × 285 (1.35), 2 × 298 (1.12), 2 × 299 (0.99), 2 × 327 (0.67), 2 × 331 (1.28), 2 × 342 (1.90), 2 × 349 (1.95), 2 × 367 (2.09), 2 × 371 (1.73), 2 × 384 (0.70), 2 × 386 (0.94), 2 × 396 (1.30), 2 × 404 (1.11), 2 × 429 (1.20), 2 × 434 (0.91), 2 × 449 (1.09), 2 × 456 (1.31), 2 × 476 (0.85), 2 × 490 (0.92), 2 × 519 (1.03), 2 × 531 (0.97), 2 × 542 (1.01), 2 × 558 (0.94), 2 × 579 (0.97), 2 × 588 (1.03), 2 × 708 (0.87), 2 × 710 (0.88), 2 × 741 (0.83), 2 × 744 (0.84), 2 × 803 (0.67), 2 × 806 (0.66), 2 × 843 (0.58), 2 × 847 (0.46), 2 × 862 (0.40), 2 × 863 (0.24), 2 × 905 (0.46), 2 × 918 (0.53). Here q is in the reciprocal axes of the conventional cell.", "In DFT the crystal is stable at the wavevectors that were calculated, near the volume that zero-point motion gives it, and hasn't been tested elsewhere. It is stable throughout the zone in the learned potential PET-OMat, on a structure that the potential relaxed and DFT didn't. Left out are defects, melting and other changes of phase, and any anharmonicity beyond the modes' shift with strain. The spins keep their order at 0 K, so what its loss does to the volume, which makes Invar and other magnets shrink, is left out too."], "on_the_method": {"caveats": ["The wavevectors were chosen by the learned potential PET-OMat, which gives 8.1 × 10⁻⁶/K for the mean coefficient, on a structure that the potential relaxed and DFT didn't. In our tests on smaller cells such a set typically missed a denser one's mean coefficient by 1%, and one time in ten by 4%.", "For the middle third (355 cm⁻¹, 54% on O) those are 1.22 and 3.8, and for the highest (702 cm⁻¹, 83% on O) 0.82 and 1.4. In our test, a finer set of wavevectors typically moved such a parameter by under 0.1, but by up to 0.4, and a frequency by up to 6%."]}}, "run_times": {"this_calculation": ["The learned potential PET-OMat, relaxation, and quasi-harmonic phonons in supercells (40-atom unit cell): 2.4 min on 16 vCPUs (AMD EPYC).", "r²SCAN+U single point, 132 runs (spin-polarised): from 15 s (40 atoms, 60 k-points) to 5.8 min (80 atoms, 3×3×3 k-mesh) on 16 vCPUs, summing to 3.3 h.", "Together these used 54 vCPU-hours."]}}